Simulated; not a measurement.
{"formula": "Pr(OH)3", "space_group": "P6_3/m", "property": "band gap", "method": {"name": "HSE06, without phonons or spin–orbit coupling", "program": "our DFT code"}, "notes": ["Real 4f levels can lie within the gap, and absorb light below it.", "The remaining notes are on the crystal's structure and ground state.", "Pr is calculated as trivalent, with its 4f electrons held in the core, so their moment and levels are left out. Its PAW file is pslibrary's, regenerated with an added f projector that was set by agreement with VASP."], "caution": "The crystal's structure or ground state is in some doubt; see the notes after the results.", "values": {"band_gap_eV": 5.39, "gap_type": "direct", "valence_top_at": "Γ", "conduction_bottom_at": "Γ", "least_direct_gap_eV": 5.39}, "structure": {"cell": {"a": 6.494, "c": 3.773}, "sites": [["Pr", "2c", "1/3", "2/3", 0.25], ["O", "6h", 0.3921, 0.0819, 0.25], ["H", "6h", 0.2749, 0.1313, 0.25]], "relaxed_in": "r²SCAN", "starting_structure": "a calculated one from the Materials Project"}, "ground_state": {"method": "r²SCAN", "program": "our DFT code", "energy_above_hull_meV_per_atom": 0, "band_gap_eV": 4.27, "magnetic_order_without_4f_moments": "none"}, "notes_on_the_results": {"notes": ["The remaining notes are on the crystal's structure and ground state.", "Learned potentials relaxed some other structures of this formula and put them higher, and DFT didn't calculate them, so one may still be lower."], "on_the_method": {"known_error": "In our tests on crystals other than halides to which it gave 4 to 6 eV, HSE06 missed 14 measured band gaps by 0.4 eV on average, nearly always too narrow, and 28 edges of absorption by as much, either way."}}, "run_times": {"this_property": ["Our DFT code, HSE06 single point with band energies (14 atoms, 45 k-points, bands at 1 k-point): 16 s on 16 vCPUs (AMD EPYC)."]}}